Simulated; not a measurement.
{"formula": "SrCrO4", "space_group": "I4_1/a", "property": "point defect", "of": {"defect": "Li on Sr's site"}, "method": {"name": "HSE06 supercell at one k-point, with the atoms held where r²SCAN left them after a search in PBEsol, and corrected for its size", "program": "VASP 6.6.1, with our DFT code for the band gap and the permittivities, and pydefect 0.10.1 for the correction"}, "notes": ["Charges from +3 to −1 were calculated, in a supercell of 60 atoms whose images lie 10.3 Å apart. There, at one mean-value k-point, away from Γ, VASP relaxed 15 defect structures with PBEsol, and then, with r²SCAN, the best at each charge that the defect held. A relaxation stops, often at its first step in the second functional, once it is predicted to gain under 4 meV more in the first or 8 meV in the second, and that gain is counted. One that runs out of steps may have up to 50 meV left. The size correction (after Kumagai and Oba) uses a static permittivity of 8.1 to 12.0 by axis.", "This Li has no valence electron left to give once the defect's charge is −1, so at +1 the further holes are on the host's atoms. Only the nearest neighbours are listed, so longer bonds may be left out.", "In such a compound of Cr, HSE06's gap may be too wide as well as too narrow, and the levels' depths err with it.", "The remaining notes are on the crystal's structure and ground state.", "In a chromate or an alkali metal's vanadate, the gap in r²SCAN can be too wide, as four were by 15 to 23% in our tests."], "caution": "Some of these results are doubtful; see the notes after them.", "values": {"host_band_gap_eV": 3.85, "stable_charges": [1, -1], "transition_levels": [{"charges": "+1/-1", "above_valence_band_eV": 1.19, "below_conduction_band_eV": 2.66}]}, "structure": {"origin_choice": 2, "cell": {"a": 5.189, "c": 12.325}, "sites": [["Sr", "4a", 0, 0.25, 0.125], ["Cr", "4b", 0, 0.25, 0.625], ["O", "16f", 0.1067, 0.0101, 0.6995]], "relaxed_in": "r²SCAN", "starting_structure": "a calculated one from the Open Quantum Materials Database"}, "ground_state": {"method": "r²SCAN", "program": "our DFT code", "energy_above_hull_meV_per_atom": 14, "magnetic_order": "none"}, "notes_on_the_results": {"notes": ["VASP then ran HSE06 on four of the defect's structures and on the perfect cell, with the atoms held. Those are the states that were stable in r²SCAN or might become so, and the hybrid hasn't tested any other charge. The valence-band top is the perfect cell's highest level, moved by r²SCAN's step from its k-point to the true top, and the gap of 3.8 eV is HSE06's by our DFT code.", "As the Fermi level rises through the gap, the defect's charge goes from +1 to −1. (+1/−1) lies 1.19 eV above the valence-band top and 2.66 eV below the conduction-band bottom. It takes more than one electron at once (negative U), and there the charge 0 lies 0.51 eV higher.", "Counting from the valence-band top, the study from r²SCAN's energies, in the same gap, has (+1/−1) at 1.06 eV.", "At a charge of −1, it has 3 O at 2.01 to 2.12 Å, where Sr had 8 O at 2.61 Å (of which 5 O are now 2.85 to 3.45 Å away), and lies 0.8 Å off the site. At a charge of +1, it has 4 O at 2.05 to 2.80 Å, where Sr had 8 O at 2.61 Å (of which 4 O are now 2.91 to 3.31 Å away), and lies 0.8 Å off the site, and one O atom has moved 1.1 Å off its site, and two O have formed a bond of 1.45 Å.", "At a charge of +1, HSE06 leaves a force of 1.3 eV/Å, net of any in the perfect cell, on an atom, so that state might gain up to some tenths of an eV by relaxing.", "The remaining notes are on the crystal's structure and ground state.", "The crystal lies 14 meV per atom above another structure of this formula, a measured one (COD 9014695) in space group P2_1/c."], "on_the_method": {"known_error": "Only two deep acceptors' levels were checked, which were 0.06 and 0.13 eV deeper than measured."}}, "run_times": {"this_property": ["Our DFT code, r²SCAN single point (12 atoms, 75 k-points): 6 s on 4 vCPUs (Intel Xeon 6975P-C).", "Our DFT code, HSE06 single point with band energies (12 atoms, 75 k-points, bands at 2 k-points): 30 s on 16 vCPUs (Intel Xeon).", "Our DFT code, r²SCAN single point with band energies (12 atoms, 128 k-points, bands at 4 k-points): 11 s on 4 vCPUs (Intel Xeon).", "Our DFT code, r²SCAN DFPT Γ-point phonons, permittivity and Born charges with their ground state (12 atoms, 128 k-points, further k-points of its own for the field's response): 23 s on 16 vCPUs (AMD EPYC).", "pydefect, finite-size charge corrections, 25 runs: 2 to 3 s each on 4 vCPUs, summing to 67 s.", "Its runs, timed or not, include those on the perfect crystal, and the semilocal search for the defect's structures."]}}